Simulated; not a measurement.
{"formula": "Ba2SrSn2Sb4", "space_group": "C2/m", "property": "Bader charges", "method": {"name": "r²SCAN+rVV10, with Bader's analysis of the density", "program": "our DFT code", "known_error": "In our tests on over 100 crystals, our DFT code's and VASP's mean charges of an element differed by 0.01 e in the median, and by about 0.3 e at most, in perchlorates, where our DFT code's match a calculation with all the electrons."}, "notes": ["Sites are numbered by element in the order of the structure's list, and are given only where an element's atoms differ by 0.05 e or more.", "A Bader charge is not an oxidation state: in a salt it's usually smaller, and in an alloy it also counts how the atoms share the space.", "Our own script averages the atoms' charges, and gives any maximum of the density on a bond between two like atoms of a non-metal or metalloid to those atoms.", "Electrons between the atoms, as in an electride, count as an atom's unless the density has a maximum there.", "The values leave out spin–orbit coupling."], "values": {"mean_charges_e": {"Ba": 1.31, "Sr": 1.39, "Sn": 0.1, "Sb": -1.05}, "charges_of_unlike_sites_e": {"Sb1": -1.0, "Sb2": -1.1}, "mean_basin_volumes_Å3": {"Ba": 30.6, "Sr": 21.1, "Sn": 29.6, "Sb": 43.9}}, "structure": {"cell": {"a": 16.598, "b": 5.265, "c": 7.591, "beta": 106.89}, "sites": [["Ba", "4i", 0.1364, 0, 0.5883], ["Sr", "2a", 0, 0, 0], ["Sn", "4i", 0.3354, 0, 0.9795], ["Sb", "4i", 0.2126, 0, 0.2006], ["Sb", "4i", 0.4928, 0, 0.2947]], "relaxed_in": "r²SCAN+rVV10", "starting_structure": "a calculated one from the Alexandria database"}, "ground_state": {"method": "r²SCAN+rVV10", "program": "our DFT code", "energy_above_hull_meV_per_atom": 52, "magnetic_order": "none"}, "run_times": {"this_property": ["Our DFT code, r²SCAN+rVV10 single point with Bader charges (9 atoms, 315 k-points): 22 s on 16 vCPUs (AMD EPYC)."]}}